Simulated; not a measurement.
{"formula": "ScCoSi3", "space_group": "I4mm", "property": "relaxed structure and formation energy", "method": {"name": "r²SCAN", "program": "dft", "known_error": "On alloys and other crystals with few anions or none in our tests, it missed measured formation enthalpies by 0.05 eV per atom and volumes by 1.5% on average. Its competing phases and elements may have used any of our builds. Put on one zero, their energies agreed within 0.13 meV per atom in nine of ten, but about one magnetic run in fifty ended in another state."}, "notes": ["A learned potential took the relaxation's first steps, and DFT finished it. No distortion of lower symmetry was looked for, except any that an order of spins or orbitals brings, so the crystal may be unstable against one.", "The hull is built from a list of measured and predicted phases of these elements, in the same method. Most of those were relaxed by a learned potential and then loosely by DFT, which in a few left the potential's cell as it was.", "In our tests the cohesive energies of 22 transition metals missed by 0.4 eV per atom on average, and a compound carries its elements' errors in proportion.", "The states at the Fermi level are averaged over about 0.1 eV.", "A label such as Si1 counts that element's sites, in the structure's order.", "The formation energy is relative to hcp Sc (ferromagnetic in r²SCAN, unlike the real metal; the moments lower that metal by about 40 meV per Sc atom), ferromagnetic fcc Co (lower in r²SCAN than its usual form) and diamond Si.", "r²SCAN puts the magnetic metals Cr, Fe and Co too low in energy beside many of their compounds, so one that has been made can seem unstable, most of all where that element is among its competing phases. In our tests, the formation energies of CoSb, Co₂P, Zr₂Co, HfCo₂, FeGe, FeSi and Cr₃Si lay about 0.1 to 0.2 eV per atom above measured ones, but those of Pt's alloys with Cr or Fe (CrPt₃, FePt, FePt₃ and Fe₃Pt) lay about as far below."], "values": {"formation_energy_eV_per_atom": -0.504, "energy_above_hull_meV_per_atom": 85, "cohesive_energy_eV_per_atom": 5.06, "band_gap_eV": 0.0, "states_at_fermi_level_per_eV_per_atom": 0.29, "unenhanced_sommerfeld_coefficient_mJ_per_K2_per_mol_of_atoms": 0.69, "density_g_per_cm3": 4.31, "volume_Å3_per_atom": 14.49, "magnetic_order": "none", "dimensions_of_bonding": 3, "is_polar": true, "nearest_neighbours_Å": {"Co–Si": 2.14, "Sc–Si": 2.85}, "neighbours": {"Sc": "12 Si (4 at 2.85, 4 at 2.98 and 4 at 3.15 Å) and 5 Co (4 at 3.14 and 1 at 3.23 Å)", "Co": "5 Si (1 at 2.14 and 4 at 2.19 Å) and 5 Sc (4 at 3.14 and 1 at 3.23 Å)", "Si1": "1 Co at 2.14 Å, 4 Si at 2.52 Å and 4 Sc at 2.85 Å", "Si2": "2 Co at 2.19 Å (127° apart), 6 Si (2 at 2.52 and 4 at 2.77 Å) and 4 Sc (2 at 2.98 and 2 at 3.15 Å) [distorted cuboctahedron]"}, "shortest_distances_of_other_pairs_Å": {"Sc–Sc": 3.92, "Co–Co": 3.92}, "lowest_mixture_of_other_formulas": [{"formula": "CoSi2", "space_group": "Fm-3m", "share_of_atoms": 0.6, "formation_energy_eV_per_atom": -0.401, "structure_is_from": "the Materials Project"}, {"formula": "ScSi", "space_group": "Cmcm", "share_of_atoms": 0.4, "formation_energy_eV_per_atom": -0.87, "structure_is_from": "the Materials Project"}], "energy_above_that_mixture_meV_per_atom": 85}, "structure": {"cell": {"a": 3.92, "c": 9.428}, "sites": [["Sc", "2a", 0, 0, 0], ["Co", "2a", 0, 0, 0.343], ["Si", "2a", 0, 0, 0.57], ["Si", "4b", 0, 0.5, 0.2386]], "relaxed_in": "r²SCAN", "before_relaxation": {"source": "a calculated one from the Alexandria database", "space_group": "I4mm", "cell": {"a": 3.944, "c": 9.484}, "sites": [["Sc", "2a", 0, 0, 0], ["Co", "2a", 0, 0, 0.3445], ["Si", "2a", 0, 0, 0.5718], ["Si", "4b", 0, 0.5, 0.2397]]}}, "notes_on_the_results": {"notes": ["Another structure of this formula, one built by analogy with a form of ScNiSi₃, in space group Cmmm, lies 66 meV per atom below the crystal. That structure has a formation energy of −0.570 eV per atom and 15.0 Å³ per atom, and is listed with 10 atoms in its primitive cell. On its own mesh of k-points, that structure's gap is zero in r²SCAN.", "No lower state came from starting with parallel or opposed spins.", "Its electrons could fill whole bands, but these overlap the next by at least 1.55 eV."]}, "run_times": {"relaxation_and_ground_state": ["The learned potential PET-OMat, first guess at the structure, which DFT may not use (5 atoms): 11 s on 4 vCPUs (AMD EPYC).", "r²SCAN single point, 8 runs: from 10 s (5 atoms, 512 k-points, spin-polarised, light settings) to 29 s (10 atoms, 256 k-points, spin-polarised, light settings) on 4 vCPUs (Intel Xeon), summing to 2.4 min.", "r²SCAN single point (10 atoms, 256 k-points, spin-polarised, light settings): 16 s on 16 vCPUs (Intel Xeon).", "r²SCAN relaxation (5 atoms, 512 k-points, 5 steps): 11 s on 4 vCPUs (Intel Xeon).", "r²SCAN single point with band energies (5 atoms, 600 k-points, bands at 284 k-points): 17 s on 4 vCPUs (Intel Xeon).", "Together these used 16 vCPU-minutes."]}}